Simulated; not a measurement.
{"formula": "Sr2CuSbP", "space_group": "Cmc2_1", "property": "electric field gradients and quadrupole couplings", "method": {"name": "r²SCAN+rVV10", "program": "dft", "known_error": "In our tests on 74 crystals, 83 quadrupole couplings of various elements lay typically 10% from the measured ones, and within 25% four times in five, though small ones can be far off."}, "notes": ["The gradients are for atoms at rest. Vzz is the tensor's principal value of largest size. A coupling is the size of eQVzz/h, for the isotope's tabulated quadrupole moment Q (Stone, IAEA, INDC(NDS)-0833, 2021). A site's number counts its element's sites in the structure's order.", "Spin–orbit coupling is left out, which can move the gradients at and beside Sb. In our tests it moved some heavy elements' by next to nothing, and Bi's in Bi₂Se₃ by over half."], "caution": "Some of these results are doubtful; see the notes after them.", "structure": {"cell": {"a": 4.045, "b": 17.319, "c": 7.779}, "sites": [["Sr", "4a", 0, 0.0133, 0], ["Sr", "4a", 0, 0.2595, 0.4329], ["Cu", "4a", 0, 0.3718, 0.1046], ["Sb", "4a", 0, 0.3882, 0.7762], ["P", "4a", 0, 0.1393, 0.7297]], "relaxed_in": "r²SCAN+rVV10", "starting_structure": "a calculated one from the Open Quantum Materials Database"}, "values": {"sites": {"Sr1": {"Vzz_1e21_V_per_m2": -5.57, "asymmetry": 0.64, "isotope": "87Sr", "quadrupole_coupling_size_MHz": 41.1, "highest_NQR_line_MHz": 6.62}, "Sr2": {"Vzz_1e21_V_per_m2": -6.54, "asymmetry": 0.11, "isotope": "87Sr", "quadrupole_coupling_size_MHz": 48.2, "highest_NQR_line_MHz": 8.03}, "Cu": {"Vzz_1e21_V_per_m2": 6.22, "asymmetry": 0.88, "Vzz_axis": "at 89° to its shortest bond (to P)", "isotope": "63Cu", "quadrupole_coupling_size_MHz": 33.1, "highest_NQR_line_MHz": 18.5}, "Sb": {"Vzz_1e21_V_per_m2": 27.0, "asymmetry": 0.5, "isotope": "121Sb", "quadrupole_coupling_size_MHz": 354, "highest_NQR_line_MHz": 102}, "P": {"Vzz_1e21_V_per_m2": -2.19, "asymmetry": 0.56}}}, "ground_state": {"method": "r²SCAN+rVV10", "program": "dft", "energy_above_hull_meV_per_atom": 93, "magnetic_order": "none"}, "notes_on_the_results": {"notes": ["By Löwdin's projections, Cu's d orbitals hold 9.70 electrons, and dxy + dx²−y² − (dxz + dyz)/2 − dz² is −0.11, with z along the axis of Vzz. These counts move charge from anions to cations, so they compare only between sites with like neighbours, and to about 0.03 electron. A positive imbalance makes Vzz more positive, but uneven p orbitals, which aren't counted, often outweigh it.", "At Sr1, Sr2, Sb and P, a coarser mesh of k-points may change the gradient by up to a quarter, or by 0.04 × 10²¹ V/m² where it is small.", "Where the asymmetry is near 1, Vzz's sign and axis say little."]}, "run_times": {"this_property": ["r²SCAN+rVV10 single point with electric field gradients, 2 runs (10 atoms): 21 s (756 k-points) and 39 s (1,440 k-points) on 16 vCPUs (AMD EPYC).", "r²SCAN+rVV10 single point (10 atoms, 360 k-points): 19 s on 16 vCPUs (AMD EPYC).", "Together these used 21 vCPU-minutes."]}}